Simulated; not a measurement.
{"formula": "AgTaO(SeO3)2", "space_group": "Cmcm", "property": "infrared spectrum", "method": {"name": "r²SCAN+rVV10, from the harmonic vibrations at Γ and the Born charges, with the response to a field in r²SCAN", "program": "dft", "known_error": "In our tests of r²SCAN on 200 measured infrared and Raman lines of 41 crystals, half of the frequencies were within 1.6% and nine in ten within 7%, soft ones worst, but no intensity was compared with a measurement."}, "notes": ["By symmetry, the optical modes are 8Ag + 8B1g + 5B2g + 6B3g, seen in Raman spectra alone; 9B1u + 11B2u + 9B3u, seen in infrared spectra alone; and 7Au, seen in neither.", "Only a few kinds of bond are examined in naming a mode's motion, so it may also stretch others.", "The lines are at their harmonic, transverse frequencies. Stability away from Γ wasn't calculated. Intensities are areas, averaged over directions and for a mole of the formula as it's written. A relative one has the largest as 100, and is null where symmetry forbids the line. Brackets give the direction of the field that is absorbed. Only the main shares of the kinetic energy are given.", "The values leave out spin–orbit coupling.", "The remaining notes are on the crystal's structure and ground state.", "r²SCAN+rVV10 puts Cu's and Ag's filled d levels too high, so such a compound's gap is typically 0.8 to 1.5 eV too narrow, and can close.", "With spin–orbit coupling a gap in r²SCAN+rVV10 is usually too narrow, so it needn't be nearer the real one than the gap without."], "structure": {"cell": {"a": 10.675, "b": 7.766, "c": 7.28}, "sites": [["Ag", "4a", 0, 0, 0], ["Ta", "4b", 0, 0.5, 0], ["Se", "8g", 0.2128, 0.2368, 0.25], ["O", "4c", 0, 0.5838, 0.25], ["O", "8g", 0.1469, 0.0425, 0.25], ["O", "16h", 0.1317, 0.3291, 0.0656]], "relaxed_in": "r²SCAN+rVV10", "starting_structure": "a measured one from the Crystallography Open Database"}, "values": {"infrared_active_lines": 29, "strongest_line_cm-1": 483, "its_intensity_km_per_mol": 3637, "total_intensity_km_per_mol": 12516, "highest_polar_longitudinal_frequency_cm-1": 883, "lines": [{"frequency_cm-1": 29, "symmetry": "B1u (∥ c)", "relative_intensity": 0, "raman_active": false, "kinetic_energy": "Ag 71%, Ta 27%"}, {"frequency_cm-1": 48, "symmetry": "B2g", "relative_intensity": null, "raman_active": true, "kinetic_energy": "O 94%", "motion": "turns SeO₃ groups"}, {"frequency_cm-1": 49, "symmetry": "B2u (∥ b)", "relative_intensity": 0, "raman_active": false, "kinetic_energy": "Ag 82%"}, {"frequency_cm-1": 57, "symmetry": "B1u (∥ c)", "relative_intensity": 2, "raman_active": false, "kinetic_energy": "Ta 44%, Ag 41%"}, {"frequency_cm-1": 58, "symmetry": "B3u (∥ a)", "relative_intensity": 0, "raman_active": false, "kinetic_energy": "Ag 52%, Ta 23%"}, {"frequency_cm-1": 61, "symmetry": "Au", "relative_intensity": null, "raman_active": false, "kinetic_energy": "Ag 62%, Se 21%"}, {"frequency_cm-1": 74, "symmetry": "B1g", "relative_intensity": null, "raman_active": true, "kinetic_energy": "O 53%, Se 47%", "motion": "shifts SeO₃ groups"}, {"frequency_cm-1": 77, "symmetry": "Au", "relative_intensity": null, "raman_active": false, "kinetic_energy": "Ta 36%, Ag 25%, O 20%"}, {"frequency_cm-1": 79, "symmetry": "B2u (∥ b)", "relative_intensity": 0, "raman_active": false, "kinetic_energy": "Ag 56%, Se 23%"}, {"frequency_cm-1": 99, "symmetry": "B1u (∥ c)", "relative_intensity": 0, "raman_active": false, "kinetic_energy": "Ag 56%, Se 18%, Ta 17%"}, {"frequency_cm-1": 117, "symmetry": "B1g", "relative_intensity": null, "raman_active": true, "kinetic_energy": "O 87%", "motion": "turns SeO₃ groups"}, {"frequency_cm-1": 130, "symmetry": "B1u (∥ c)", "relative_intensity": 24, "raman_active": false, "kinetic_energy": "Ta 58%, O 38%"}, {"frequency_cm-1": 131, "symmetry": "Ag", "relative_intensity": null, "raman_active": true, "kinetic_energy": "Se 80%, O 20%", "motion": "shifts SeO₃ groups"}, {"frequency_cm-1": 137, "symmetry": "B3u (∥ a)", "relative_intensity": 0, "raman_active": false, "kinetic_energy": "O 46%, Se 37%, Ag 16%", "motion": "shifts SeO₃ groups"}, {"frequency_cm-1": 139, "symmetry": "B2u (∥ b)", "relative_intensity": 3, "raman_active": false, "kinetic_energy": "Se 33%, Ag 30%, O 22%"}, {"frequency_cm-1": 143, "symmetry": "Au", "relative_intensity": null, "raman_active": false, "kinetic_energy": "O 44%, Ta 26%, Se 25%"}, {"frequency_cm-1": 167, "symmetry": "Au", "relative_intensity": null, "raman_active": false, "kinetic_energy": "O 80%", "motion": "turns SeO₃ groups"}, {"frequency_cm-1": 170, "symmetry": "B2u (∥ b)", "relative_intensity": 3, "raman_active": false, "kinetic_energy": "Ta 48%, O 34%, Se 18%"}, {"frequency_cm-1": 173, "symmetry": "B3u (∥ a)", "relative_intensity": 0, "raman_active": false, "kinetic_energy": "O 82%", "motion": "turns SeO₃ groups"}, {"frequency_cm-1": 179, "symmetry": "B3g", "relative_intensity": null, "raman_active": true, "kinetic_energy": "Se 63%, O 37%", "motion": "shifts SeO₃ groups"}, {"frequency_cm-1": 180, "symmetry": "B2g", "relative_intensity": null, "raman_active": true, "kinetic_energy": "Se 56%, O 44%", "motion": "shifts SeO₃ groups"}, {"frequency_cm-1": 199, "symmetry": "B1u (∥ c)", "relative_intensity": 7, "raman_active": false, "kinetic_energy": "O 80%", "motion": "turns SeO₃ groups"}, {"frequency_cm-1": 211, "symmetry": "B3u (∥ a)", "relative_intensity": 9, "raman_active": false, "kinetic_energy": "O 72%, Se 23%"}, {"frequency_cm-1": 213, "symmetry": "Ag", "relative_intensity": null, "raman_active": true, "kinetic_energy": "Se 51%, O 49%", "motion": "shifts SeO₃ groups"}, {"frequency_cm-1": 214, "symmetry": "B1g", "relative_intensity": null, "raman_active": true, "kinetic_energy": "Se 67%, O 33%"}, {"frequency_cm-1": 216, "symmetry": "B2u (∥ b)", "relative_intensity": 2, "raman_active": false, "kinetic_energy": "O 77%", "motion": "turns SeO₃ groups"}, {"frequency_cm-1": 230, "symmetry": "Ag", "relative_intensity": null, "raman_active": true, "kinetic_energy": "O 68%, Se 32%", "motion": "turns SeO₃ groups"}, {"frequency_cm-1": 255, "symmetry": "B3g", "relative_intensity": null, "raman_active": true, "kinetic_energy": "O 100%", "motion": "turns SeO₃ groups"}, {"frequency_cm-1": 273, "symmetry": "B1g", "relative_intensity": null, "raman_active": true, "kinetic_energy": "O 82%, Se 18%"}, {"frequency_cm-1": 276, "symmetry": "B3u (∥ a)", "relative_intensity": 16, "raman_active": false, "kinetic_energy": "O 38%, Ta 36%, Se 26%"}, {"frequency_cm-1": 279, "symmetry": "B2g", "relative_intensity": null, "raman_active": true, "kinetic_energy": "O 100%"}, {"frequency_cm-1": 280, "symmetry": "B2u (∥ b)", "relative_intensity": 3, "raman_active": false, "kinetic_energy": "Ta 42%, Se 35%, O 22%"}, {"frequency_cm-1": 301, "symmetry": "Au", "relative_intensity": null, "raman_active": false, "kinetic_energy": "O 86%", "motion": "turns SeO₃ groups"}, {"frequency_cm-1": 320, "symmetry": "B1u (∥ c)", "relative_intensity": 9, "raman_active": false, "kinetic_energy": "O 84%", "motion": "turns SeO₃ groups"}, {"frequency_cm-1": 360, "symmetry": "B3g", "relative_intensity": null, "raman_active": true, "kinetic_energy": "O 97%", "motion": "turns SeO₃ groups"}, {"frequency_cm-1": 362, "symmetry": "Ag", "relative_intensity": null, "raman_active": true, "kinetic_energy": "O 94%"}, {"frequency_cm-1": 362, "symmetry": "B3u (∥ a)", "relative_intensity": 7, "raman_active": false, "kinetic_energy": "O 91%", "motion": "bends SeO₃ groups"}, {"frequency_cm-1": 368, "symmetry": "B1g", "relative_intensity": null, "raman_active": true, "kinetic_energy": "O 68%, Se 32%", "motion": "bends SeO₃ groups"}, {"frequency_cm-1": 381, "symmetry": "B1u (∥ c)", "relative_intensity": 22, "raman_active": false, "kinetic_energy": "O 69%, Se 24%", "motion": "bends SeO₃ groups"}, {"frequency_cm-1": 384, "symmetry": "B2u (∥ b)", "relative_intensity": 16, "raman_active": false, "kinetic_energy": "O 75%, Ta 24%", "motion": "bends SeO₃ groups"}, {"frequency_cm-1": 387, "symmetry": "Au", "relative_intensity": null, "raman_active": false, "kinetic_energy": "O 70%, Se 24%", "motion": "bends SeO₃ groups"}, {"frequency_cm-1": 393, "symmetry": "B2g", "relative_intensity": null, "raman_active": true, "kinetic_energy": "O 68%, Se 32%"}, {"frequency_cm-1": 393, "symmetry": "B3u (∥ a)", "relative_intensity": 2, "raman_active": false, "kinetic_energy": "O 66%, Se 30%", "motion": "bends SeO₃ groups"}, {"frequency_cm-1": 416, "symmetry": "B2u (∥ b)", "relative_intensity": 0, "raman_active": false, "kinetic_energy": "O 75%", "motion": "bends SeO₃ groups"}, {"frequency_cm-1": 419, "symmetry": "B3g", "relative_intensity": null, "raman_active": true, "kinetic_energy": "O 74%, Se 26%", "motion": "bends SeO₃ groups"}, {"frequency_cm-1": 429, "symmetry": "Ag", "relative_intensity": null, "raman_active": true, "kinetic_energy": "O 89%", "motion": "bends SeO₃ groups"}, {"frequency_cm-1": 429, "symmetry": "B1g", "relative_intensity": null, "raman_active": true, "kinetic_energy": "O 100%", "motion": "bends SeO₃ groups"}, {"frequency_cm-1": 438, "symmetry": "B2u (∥ b)", "relative_intensity": 6, "raman_active": false, "kinetic_energy": "O 80%"}, {"frequency_cm-1": 481, "symmetry": "Ag", "relative_intensity": null, "raman_active": true, "kinetic_energy": "O 99%"}, {"frequency_cm-1": 483, "symmetry": "B1u (∥ c)", "relative_intensity": 100, "raman_active": false, "kinetic_energy": "O 98%", "motion": "stretches Ta–O"}, {"frequency_cm-1": 574, "symmetry": "Au", "relative_intensity": null, "raman_active": false, "kinetic_energy": "O 92%", "motion": "stretches Se–O antisymmetrically"}, {"frequency_cm-1": 586, "symmetry": "B1u (∥ c)", "relative_intensity": 9, "raman_active": false, "kinetic_energy": "O 93%", "motion": "stretches Se–O antisymmetrically"}, {"frequency_cm-1": 635, "symmetry": "B2g", "relative_intensity": null, "raman_active": true, "kinetic_energy": "O 94%", "motion": "stretches Se–O antisymmetrically"}, {"frequency_cm-1": 683, "symmetry": "B3g", "relative_intensity": null, "raman_active": true, "kinetic_energy": "O 95%", "motion": "stretches Se–O antisymmetrically"}, {"frequency_cm-1": 686, "symmetry": "B1g", "relative_intensity": null, "raman_active": true, "kinetic_energy": "O 87%", "motion": "stretches Se–O antisymmetrically"}, {"frequency_cm-1": 686, "symmetry": "B3u (∥ a)", "relative_intensity": 18, "raman_active": false, "kinetic_energy": "O 86%", "motion": "stretches Se–O"}, {"frequency_cm-1": 699, "symmetry": "B2u (∥ b)", "relative_intensity": 71, "raman_active": false, "kinetic_energy": "O 86%", "motion": "stretches Se–O antisymmetrically"}, {"frequency_cm-1": 796, "symmetry": "Ag", "relative_intensity": null, "raman_active": true, "kinetic_energy": "O 85%, Se 15%", "motion": "stretches Se–O antisymmetrically"}, {"frequency_cm-1": 828, "symmetry": "B2u (∥ b)", "relative_intensity": 0, "raman_active": false, "kinetic_energy": "O 89%", "motion": "stretches Se–O"}, {"frequency_cm-1": 851, "symmetry": "B3u (∥ a)", "relative_intensity": 12, "raman_active": false, "kinetic_energy": "O 88%", "motion": "stretches Se–O"}, {"frequency_cm-1": 862, "symmetry": "B1g", "relative_intensity": null, "raman_active": true, "kinetic_energy": "O 90%", "motion": "stretches Se–O"}, {"frequency_cm-1": 879, "symmetry": "Ag", "relative_intensity": null, "raman_active": true, "kinetic_energy": "O 96%", "motion": "stretches Se–O symmetrically"}, {"frequency_cm-1": 947, "symmetry": "B3g", "relative_intensity": null, "raman_active": true, "kinetic_energy": "O 98%", "motion": "stretches Ta–O"}]}, "ground_state": {"method": "r²SCAN+rVV10", "program": "dft", "energy_above_hull_meV_per_atom": 0, "magnetic_order": "none"}, "notes_on_the_results": {"notes": ["The Born charges, as means over directions and each element's atoms, are 1.28 for Ag, 7.70 for Ta, 3.51 for Se and −2.29 for O. A line's dipole needn't follow from the mean Born charges, since their principal values run from 0.78 to 1.79 for Ag, from 6.35 to 10.14 for Ta, from 2.51 to 4.06 for Se and from −6.75 to −1.00 for O."]}, "run_times": {"this_property": ["r²SCAN+rVV10 finite-difference Γ-point phonons with their ground state (22 atoms, 48 k-points): 2.1 min on 16 vCPUs (AMD EPYC).", "r²SCAN DFPT permittivity and Born charges with their ground state (22 atoms, 48 k-points, further k-points of its own for the field's response): 30 s on 16 vCPUs (AMD EPYC).", "Together these used 42 vCPU-minutes."]}}